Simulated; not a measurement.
{"material": "amorphous Hf₄₁Zr₃₉Al₂₀ oxide", "nominal_atomic_percent": {"Al": 6.9, "Hf": 14.14, "O": 65.52, "Zr": 13.45}, "how_its_cells_were_made": "The learned potential PET-MAD-S 1.6 cooled 6 melts of about 100 atoms (starting temperature 3900 to 4400 K) at 85 to 280 K/ps, with its pressure corrected to DFT's, to 45% of their starting temperature, and then to 300 K in a few ps. VASP, in r²SCAN+rVV10 without spin, then relaxed each glass's atoms and volume at 0 K. Springs kept the hot anions from pairing. So fast a quench leaves more disorder than a real glass has, and the composition may really crystallise or unmix.", "cell": "Number 1 of 6. One cell's values scatter about the glass's.", "atoms_in_the_cell": {"Al": 6, "Hf": 14, "O": 63, "Zr": 13}, "structure": {"method": "A learned potential's quench, last relaxed in r²SCAN+rVV10 by our DFT code.", "cubic_cell_side_angstrom": 10.607, "positions_angstrom": {"Al": [[2.07, 7.74, 2.68], [0.53, 6.93, 7.26], [2.35, 0.23, 4.28], [4.51, 5.45, 3.47], [5.26, 10.45, 4.65], [4.37, 9.95, 1.16]], "Hf": [[0.98, 9.87, 7.46], [4.26, 10.2, 8.0], [5.89, 7.91, 9.95], [6.17, 7.99, 6.63], [2.63, 2.37, 9.01], [8.61, 5.01, 6.78], [3.19, 5.07, 0.46], [3.39, 5.77, 7.91], [7.81, 10.57, 7.35], [6.89, 2.66, 4.44], [8.73, 7.52, 9.03], [3.74, 2.51, 2.07], [1.06, 4.91, 4.87], [5.76, 1.59, 10.01]], "O": [[4.89, 1.09, 1.21], [1.86, 4.53, 9.46], [0.63, 8.54, 1.84], [1.27, 0.39, 5.7], [4.48, 4.68, 1.9], [4.53, 1.63, 8.47], [4.78, 9.87, 2.93], [5.24, 8.63, 4.95], [3.38, 3.77, 7.49], [8.81, 1.75, 5.0], [3.82, 7.1, 3.35], [3.84, 0.85, 5.09], [4.93, 2.86, 3.65], [2.66, 9.61, 0.78], [4.9, 8.22, 8.23], [5.1, 10.03, 9.98], [7.54, 9.08, 2.73], [0.58, 9.78, 9.78], [2.07, 3.87, 1.9], [7.66, 6.72, 6.96], [1.62, 2.9, 5.05], [6.2, 6.08, 3.61], [3.05, 9.22, 6.72], [1.88, 5.95, 6.52], [7.1, 6.24, 9.44], [7.3, 1.01, 8.91], [10.27, 4.49, 3.37], [3.74, 3.01, 10.6], [10.06, 5.88, 8.31], [3.36, 4.73, 4.63], [9.98, 8.37, 7.69], [8.46, 3.93, 8.52], [6.44, 3.31, 0.04], [2.43, 0.37, 8.45], [10.34, 3.93, 6.49], [0.81, 2.35, 8.03], [5.81, 10.37, 6.63], [5.77, 2.86, 6.08], [7.72, 3.38, 2.69], [0.95, 8.29, 6.03], [4.49, 6.58, 6.44], [2.35, 1.1, 2.7], [7.76, 8.37, 0.05], [2.39, 9.12, 3.88], [10.29, 1.52, 2.51], [8.1, 5.98, 1.37], [9.09, 7.15, 3.5], [5.05, 8.15, 1.1], [9.98, 9.78, 4.07], [7.87, 9.07, 5.78], [10.11, 7.3, 10.5], [2.31, 6.74, 1.14], [7.3, 8.88, 8.32], [9.77, 3.95, 0.19], [4.32, 6.07, 9.7], [9.39, 10.2, 1.34], [7.77, 4.43, 5.13], [10.05, 6.22, 5.79], [1.87, 7.34, 8.55], [1.17, 1.92, 0.15], [1.45, 6.68, 3.98], [9.81, 0.37, 7.22], [6.72, 0.68, 4.08]], "Zr": [[1.4, 8.06, 10.4], [0.81, 0.16, 1.09], [3.88, 2.95, 5.57], [10.59, 1.95, 5.99], [9.57, 8.19, 5.19], [10.55, 3.93, 8.88], [8.22, 5.25, 3.26], [9.13, 8.13, 1.62], [2.93, 7.71, 5.31], [5.79, 8.08, 2.99], [0.21, 3.25, 1.79], [7.78, 4.61, 10.47], [8.67, 0.27, 3.21]]}}, "density": {"method": "The volume that VASP's r²SCAN+rVV10 gave after the learned potential's quench.", "known_error": "It was 4% from the measured density (root mean square) in 45 oxide glasses and dense films.", "g_per_cm3": 6.76}, "thermal_conductivity": {"method": "Calculated by the harmonic theory of Allen and Feldman, in r²SCAN+rVV10 without spin, by our plane-wave PAW DFT code. That relaxed the cell's atoms again at its volume, to 0.003 eV/Å, and found its force constants by perturbation theory, at 500 eV and Γ. They were interpolated to 4×4×4 wavevectors, with the long-ranged forces of the Born charges. A mode's diffusivity sums its couplings to the others by the heat flux, and we gave that sum's delta function a Gaussian's standard deviation of 1.3 meV, which is four spacings of the lower half of the modes. The modes have Bose–Einstein statistics, and the structure is frozen at every temperature. Anharmonicity, the long free paths of sound waves, any electrons' heat and a film's interfaces are left out.", "known_error": "It usually reads low, and it failed its check on films. For about 55 bulk oxide glasses at room temperature, it gave a median 0.8 of the measured value, and 0.65 to 1.1 for eight in ten. About a quarter of those were measured as diffusivities, which we multiplied by our own heat capacities. For 19 oxide and nitride films the median was 0.8 too, but that range was 0.5 to 1.6, and it predicted the changes between one laboratory's films no better than assuming none. In–Zn and In–Ga–Zn oxides read 0.45 to 0.75, and no oxide of Hf or Zr could be checked. Other temperatures are nearly unchecked, and the cold values can be much lower still, as Si₃N₄'s was at 100 K.", "at_300_k_w_per_m_k": 0.845, "along_x_y_and_z_at_300_k_w_per_m_k": [0.817, 0.884, 0.834], "by_temperature_w_per_m_k": {"100 K": 0.384, "150 K": 0.55, "200 K": 0.679, "250 K": 0.775, "300 K": 0.845, "400 K": 0.935, "500 K": 0.985, "600 K": 1.02}}, "dielectric_response": {"method": "Perturbation theory in r²SCAN+rVV10 by our DFT code, on a shifted 2×2×2 mesh, with the ions' part from the harmonic modes at Γ. One soft mode can dominate that part in a cell.", "known_error": "These weren't themselves checked against measurements. In 356 oxide cells both constants were a median 2% above those of a method in VASP, whose static constant erred by about 25% against measured oxides. That one was 1.6 to 1.8 times too high for five of nine films with much La or Zr, and only 0.4 to 0.6 of the four highest measured constants, those of Nb₂O₅, SrTa₂O₆, LaLuO₃ and a bismuth borate.", "electronic_dielectric_constant": 4.2, "static_dielectric_constant": 18.8, "mean_born_charges_e": {"Al": 3.06, "Hf": 4.94, "O": -2.42, "Zr": 4.98}}, "notes_on_the_results": {"remarks": ["1 of the 6 melts showed Bragg peaks at first, and ended amorphous only when cooled again, faster."]}, "run_times": ["r²SCAN+rVV10 relaxation, perturbation theory with a field and Allen–Feldman sums in our DFT code (96 atoms): 756 s on 16 vCPUs (AMD EPYC)."]}